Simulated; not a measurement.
{"formula": "Zn2GeS4", "space_group": "I-42m", "property": "dielectric response", "method": {"name": "r²SCAN perturbation theory, at 0 K", "program": "dft", "known_error": "In our tests against measurements, in r²SCAN, electronic permittivities of main-group and closed-shell compounds were typically 4% too high (65 crystals), and static ones under 20 were 4% off (85, mostly measured at room temperature)."}, "notes": ["The indices and the reflectance, at normal incidence, hold well below the gap and above the vibrations, and the polarisability is by Clausius and Mossotti's relation. A single permittivity is a mean over directions, and the single index and the reflectance follow from the mean electronic permittivity. The principal indices are listed lowest first, and the birefringence is their spread.", "Tensors have x along a and y in the plane of a and b, and a Born tensor is that of the atom at its site's listed position, with a row for each direction of the field.", "The listed frequencies are harmonic, at Γ and transverse, with each degenerate set given once. Stability away from Γ wasn't calculated.", "The static permittivity is for a cell that keeps its shape, so it leaves out any part from a piezoelectric strain.", "The remaining notes are on the crystal's structure and ground state.", "The gap in r²SCAN is typically 20 to 30% too narrow, by our tests."], "caution": "Some of these results are doubtful; see the notes after them.", "values": {"static_permittivity": 8.34, "electronic_permittivity": 5.45, "ionic_permittivity": 2.89, "refractive_index": 2.33, "principal_refractive_indices": [2.319, 2.319, 2.364], "birefringence": 0.045, "reflectance_below_the_gap": 0.16, "electronic_polarisability_Å3_per_formula_unit": 21.2, "static_permittivity_tensor": [[8.11, 0, 0], [0, 8.11, 0], [0, 0, 8.79]], "electronic_permittivity_tensor": [[5.38, 0, 0], [0, 5.38, 0], [0, 0, 5.59]], "born_charges_e": [{"site": "Zn", "mean": 2.02, "tensor": [[2.07, 0.41, 0], [-0.41, 2.07, 0], [0, 0, 1.92]]}, {"site": "Ge", "mean": 2.89, "tensor": [[2.67, 0, 0], [0, 2.67, 0], [0, 0, 3.33]]}, {"site": "S", "mean": -1.74, "tensor": [[-1.71, 0.18, -0.43], [0.18, -1.71, -0.43], [-0.46, -0.46, -1.79]]}], "infrared_active_frequencies_cm-1": [105, 128, 189, 231, 250, 302, 371, 392], "permittivity_that_each_adds": [0.5, 0.03, 0.23, 0.52, 0.02, 1.03, 0.32, 0.24], "other_optical_frequencies_cm-1": [103, 223, 298, 345, 368], "highest_polar_longitudinal_frequency_cm-1": 412}, "structure": {"cell": {"a": 5.456, "c": 9.988}, "sites": [["Zn", "4d", 0, 0.5, 0.25], ["Ge", "2a", 0, 0, 0], ["S", "8i", 0.2445, 0.2445, 0.1179]], "relaxed_in": "r²SCAN", "starting_structure": "a calculated one from the Materials Project"}, "ground_state": {"method": "r²SCAN", "program": "dft", "energy_above_hull_meV_per_atom": 7, "magnetic_order": "none"}, "notes_on_the_results": {"notes": ["The k-mesh may be coarse for the vibrations. It wasn't refined further, since a small error in their forces would change the static permittivity by under 4%.", "Of the 2.89 that the ions add to the mean permittivity, 1.03 comes from the vibration at 302 cm⁻¹ (kinetic energy 73% S and 18% Zn), 0.52 from that at 231 cm⁻¹ (56% Zn and 39% S) and 0.50 from that at 105 cm⁻¹ (47% Zn and 44% S). The polar vibrations' mean frequency, weighted by what each adds and taken over inverse squares, is 191 cm⁻¹.", "The lowest optical vibration's kinetic energy is 91% Zn, and the highest one's 71% S and 29% Ge."]}, "run_times": {"this_property": ["r²SCAN DFPT Γ-point phonons, permittivity and Born charges with their ground state (7 atoms, 5×5×5 k-mesh, further k-points of its own for the field's response): 72 s on 4 vCPUs (Intel Xeon Platinum 8259CL)."]}}